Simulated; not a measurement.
{"formula": "Na3AsS3", "space_group": "P2_13", "property": "point defect", "of": {"defect": "S on As's site"}, "method": {"name": "HSE06 supercell at one k-point, with the atoms held where r²SCAN left them after a search in PBEsol, and corrected for its size", "program": "VASP 6.6.1, with our DFT code for the band gap and the permittivities, and pydefect 0.10.1 for the correction"}, "notes": ["Charges from +1 to −1 were calculated, in a supercell of 56 atoms whose images lie 12.1 Å apart. There, at one mean-value k-point, away from Γ, VASP relaxed nine defect structures with PBEsol, and then, with r²SCAN, the best at each charge that the defect held. A relaxation stops, often at its first step in the second functional, once it is predicted to gain under 4 meV more in the first or 8 meV in the second, and that gain is counted. One that runs out of steps may have up to 50 meV left. The size correction (after Kumagai and Oba) uses a static permittivity of 9.9.", "Only the nearest neighbours are listed, so longer bonds may be left out.", "The remaining notes are on the crystal's structure and ground state.", "The gap in r²SCAN is typically 20 to 30% too narrow, by our tests."], "caution": "Some of these results are doubtful; see the notes after them.", "values": {"host_band_gap_eV": 3.43, "stable_charges": [1, -1], "transition_levels": [{"charges": "+1/-1", "above_valence_band_eV": 1.65, "below_conduction_band_eV": 1.78}]}, "structure": {"cell": {"a": 8.533}, "sites": [["Na", "4a", 0.0814, 0.0814, 0.0814], ["Na", "4a", 0.3115, 0.3115, 0.3115], ["Na", "4a", 0.8183, 0.8183, 0.8183], ["As", "4a", 0.5278, 0.5278, 0.5278], ["S", "12b", 0.0016, 0.2245, 0.3948]], "relaxed_in": "r²SCAN", "starting_structure": "a measured one from the Crystallography Open Database"}, "ground_state": {"method": "r²SCAN", "program": "our DFT code", "energy_above_hull_meV_per_atom": 0, "magnetic_order": "none"}, "notes_on_the_results": {"notes": ["VASP then ran HSE06 on three of the defect's structures and on the perfect cell, with the atoms held. Those are the states that were stable in r²SCAN or might become so, and the hybrid hasn't tested any other charge. The valence-band top is the perfect cell's highest level, moved by r²SCAN's step from its k-point to the true top, and the gap of 3.4 eV is HSE06's by our DFT code.", "As the Fermi level rises through the gap, the defect's charge goes from +1 to −1. (+1/−1) lies 1.65 eV above the valence-band top and 1.78 eV below the conduction-band bottom. It takes more than one electron at once (negative U), and there the charge 0 lies 0.26 eV higher.", "Counting from the valence-band top, the study from r²SCAN's energies, in the same gap, has (+1/−1) at 1.58 eV.", "At a charge of +1, it has 3 S at 2.05 Å, where As had 3 S at 2.26 Å. At a charge of −1, it has 2 S at 2.08 Å, where As had 3 S at 2.26 Å (of which 1 S is now 3.68 Å away), and lies 0.9 Å off the site, and one Na atom has moved 1.1 Å towards the defect's site.", "HSE06 often makes so wide a gap too narrow, by a few tenths of an eV or, in the widest, by over 2 eV, so levels may lie further from one edge or both than is given, and one just inside the true gap may be missed.", "The remaining notes are on the crystal's structure and ground state.", "Learned potentials relaxed some other structures of this formula and put them higher, and DFT didn't calculate them, so one may still be lower."], "on_the_method": {"known_error": "This sort of defect wasn't checked systematically, but donors' levels deeper than 0.1 eV were 0.3 eV from measured ones on average, and anion vacancies' 0.5 eV."}}, "run_times": {"this_property": ["Our DFT code, r²SCAN single point (28 atoms, 3×3×3 k-mesh): 9 s on 4 vCPUs (Intel Xeon 6975P-C).", "Our DFT code, HSE06 single point with band energies (28 atoms, 3×3×3 k-mesh, bands at 2 k-points): 3.1 min on 16 vCPUs (Intel Xeon).", "Our DFT code, r²SCAN single point with band energies (28 atoms, 32 k-points, bands at 4 k-points): 14 s on 4 vCPUs (AMD EPYC).", "Our DFT code, r²SCAN DFPT Γ-point phonons, permittivity and Born charges with their ground state (28 atoms, 32 k-points, further k-points of its own for the field's response): 88 s on 16 vCPUs (AMD EPYC).", "pydefect, finite-size charge corrections, 10 runs: 2 to 4 s each on 4 vCPUs, summing to 31 s.", "Its runs, timed or not, include those on the perfect crystal, and the semilocal search for the defect's structures."]}}